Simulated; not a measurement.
{"material": "Zr₃Cu₄Si₂ on AlP(110)", "family": "metallic compounds on III–V and II–VI semiconductors", "design": {"semiconductor": "AlP", "face": "(110)", "contact": "Zr3Cu4Si2"}, "name": "Zr₃Cu₄Si₂ on AlP(110)", "semiconductor": "AlP", "semiconductor_face": "(110)", "contact": "Zr3Cu4Si2", "contact_structure": "relaxed from COD 1539121", "contact_space_group": "P-62m", "spin": "none, so any magnetic order is left out", "terminating_element": null, "segregated_element": null, "method": "Periodic cells of alternating semiconductor and contact, each with two interfaces and its own orientation of the contact, which takes the strain. The learned potential PET-MAD chose each cell's endings and arrangement. Our DFT code then relaxed all but the semiconductor's middle in r²SCAN (PAW, 480 eV). A barrier joins r²SCAN's Fermi level to the bulk's HSE06 band edges through the electrostatic potential in that middle, with spin–orbit coupling in the valence edge. It and the interface energy are means of the cell's two interfaces. The interface energy is against the bulk semiconductor and the strained contact, whose strain energy is the learned potential's, at the chemical potentials given, which are in the middle of any range that is left free, and against the pure element for any added atoms. That with no reservoir has each cell at the potentials that favour it least, of those that the two crystals allow. A relaxation has settled once its forces are under 0.12 eV/Å and the next step promises under 0.03 eV, or once they are under 0.35 eV/Å and two steps have gained under 0.03 eV.", "check_against_measurements": {"summary": "This method failed its comparison with measurements on such contacts. Against 47 published barriers of cleanly laid contacts on III–V crystals, nearly all pure metals and two on an antimony-covered face, it was 0.30 eV off (root mean square), and 0.19 eV too low on average. The difference between two contacts on one crystal was 0.22 eV off, which is worse than the 0.17 eV of predicting none, though the difference between two semiconductors under one metal did beat that. These compounds, the ordered alloys and interface energies are unchecked. So these values are this method's, and aren't known to be a real contact's.", "properties": {}}, "notes": ["with one cell, the barrier is that of the arrangement found, and another search could give a different one", "every interface is clean and at 0 K; the search lets the outer 3 to 4 Å of each crystal mix, which for a reactive metal can take up most or all of the contact, as that may be only 11 Å thick", "the search is short and can miss the lowest arrangement, and the barriers have no image lowering or band bending", "the k-mesh is shifted to leave out the zone's centre, so states at a band's very edge aren't sampled; a negative barrier means that the Fermi level lies in the band, and its size is rough", "VASP supplied the band edges' small steps from the k-mesh to the true extrema, and the spin–orbit shift"], "caution": "Some of these results are doubtful; see the notes after them.", "electron_barrier_eV": 0.58, "hole_barrier_eV": 1.68, "hse06_band_gap_eV": 2.26, "interface_energy_J_per_m2": 0.75, "interface_energy_with_no_reservoir_J_per_m2": 1.71, "values_are": "means over the cells", "cells_without_a_result": 0, "barrier_standard_error_eV": 0.16, "barrier_standard_error_is": "from the difference between a cell's two interfaces", "chemical_potentials_against_the_elements_eV": {"Al": -0.75, "P": -0.75, "Zr": -0.57, "Cu": -0.42, "Si": -0.85}, "cells": [{"contact_face": "(11-20)", "contact_strains_percent": [-0.2, -3.0], "area_angstrom2": 84.7, "formula": "Al47Cu33P52Si16Zr30", "electron_barrier_eV": 0.58, "hole_barrier_eV": 1.68, "interface_energy_J_per_m2": 0.75, "rough_electron_barriers_at_the_semiconductors_upper_and_lower_faces_from_the_field_in_its_middle_eV": [0.74, 0.42], "k_mesh": [4, 2, 1], "largest_force_eV_per_angstrom": 0.076, "relaxation_settled": true, "thickest_mixed_layer_angstrom": 0.5, "contact_atoms": 79, "contact_atoms_over_3.6_angstrom_from_the_semiconductors": 54, "structure_from_the_learned_potential": {"lattice_angstrom": [[7.738, 0.0, 0.0], [0.0, 10.944, 0.0], [1.925, -4.822, 38.435]], "species": ["Cu", "Cu", "Cu", "Cu", "Cu", "Cu", "Si", "Cu", "Cu", "Si", "Si", "Si", "Zr", "Zr", "Al", "Cu", "Zr", "Zr", "Zr", "Zr", "P", "P", "Al", "P", "P", "P", "P", "P", "P", "Al", "Al", "Al", "Al", "Al", "Al", "Al", "Al", "P", "P", "P", "P", "Al", "P", "Al", "P", "Al", "P", "Al", "P", "Al", "P", "Al", "P", "Al", "P", "Al", "P", "Al", "P", "Al", "P", "Al", "P", "Al", "P", "Al", "P", "Al", "P", "Al", "P", "Al", "P", "Al", "P", "Al", "P", "Al", "P", "Al", "P", "Al", "P", "Al", "P", "Al", "P", "Al", "P", "Al", "P", "Al", "P", "Al", "P", "Al", "P", "P", "P", "P", "P", "Al", "Al", "Al", "Al", "Al", "Al", "Al", "Al", "P", "P", "P", "P", "Al", "P", "P", "P", "Zr", "Zr", "P", "Zr", "Zr", "Zr", "Zr", "Cu", "Cu", "Cu", "Cu", "Cu", "Cu", "Si", "Cu", "Cu", "Si", "Si", "Si", "Zr", "Zr", "Zr", "Zr", "Zr", "Zr", "Cu", "Cu", "Cu", "Cu", "Cu", "Cu", "Cu", "Cu", "Si", "Si", "Si", "Si", "Zr", "Zr", "Zr", "Zr", "Zr", "Zr", "Cu", "Cu", "Cu", "Cu", "Cu", "Cu", "Cu", "Cu", "Si", "Si", "Si", "Si", "Zr", "Zr", "Zr", "Zr", "Zr", "Zr"], "cartesian_positions_angstrom": [[5.81, 4.301, -15.738], [1.942, 4.311, -15.673], [5.81, 8.432, -14.898], [5.813, 11.053, -14.864], [1.944, 8.378, -14.798], [1.941, 11.105, -14.776], [1.94, 2.445, -14.077], [7.723, 9.741, -14.055], [3.9, 9.748, -14.054], [1.941, 6.149, -13.94], [5.809, 6.308, -13.854], [5.809, 2.218, -13.797], [3.958, 4.28, -13.719], [7.663, 4.281, -13.719], [1.942, 9.659, -12.693], [5.81, 9.596, -12.654], [0.297, 1.272, -12.329], [3.582, 1.274, -12.325], [0.093, 7.124, -12.152], [3.792, 7.126, -12.154], [3.942, 9.664, -11.492], [7.679, 9.66, -11.493], [5.808, 3.291, -11.402], [0.227, 4.114, -11.254], [3.65, 4.113, -11.255], [1.942, 1.407, -9.901], [5.812, 6.895, -9.888], [1.944, 6.932, -9.853], [5.813, 1.437, -9.761], [3.85, 10.977, -9.526], [0.036, 10.974, -9.528], [0.015, 5.519, -9.457], [3.87, 5.517, -9.458], [5.81, 8.18, -7.859], [1.94, 2.733, -7.852], [1.941, 8.22, -7.841], [5.81, 2.755, -7.732], [3.889, 9.557, -7.699], [7.732, 9.557, -7.7], [3.868, 4.091, -7.63], [0.015, 4.091, -7.629], [0.009, 0.007, -5.776], [5.807, 6.861, -5.854], [0.008, 5.504, -5.749], [5.807, 1.36, -5.82], [3.866, 0.007, -5.776], [1.938, 6.874, -5.854], [3.866, 5.504, -5.749], [1.938, 1.38, -5.869], [1.935, 2.736, -3.869], [0.0, 9.576, -3.869], [1.935, 8.208, -3.869], [0.0, 4.104, -3.869], [5.804, 2.736, -3.869], [3.869, 9.576, -3.869], [5.804, 8.208, -3.869], [3.869, 4.104, -3.869], [3.869, 5.472, -1.935], [1.935, 1.368, -1.935], [3.869, 10.944, -1.935], [1.935, 6.84, -1.935], [0.0, 5.472, -1.935], [5.804, 1.368, -1.935], [0.0, 10.944, -1.935], [5.804, 6.84, -1.935], [5.804, 8.208, 0.0], [3.869, 4.104, 0.0], [5.804, 2.736, 0.0], [3.869, 9.576, 0.0], [1.935, 8.208, 0.0], [0.0, 4.104, 0.0], [1.935, 2.736, 0.0], [0.0, 9.576, 0.0], [0.0, 0.0, 1.935], [5.804, 6.84, 1.935], [0.0, 5.472, 1.935], [5.804, 1.368, 1.935], [3.869, 0.0, 1.935], [1.935, 6.84, 1.935], [3.869, 5.472, 1.935], [1.935, 1.368, 1.935], [1.935, 2.736, 3.869], [0.0, 9.576, 3.869], [1.935, 8.208, 3.869], [0.0, 4.104, 3.869], [5.804, 2.736, 3.869], [3.869, 9.576, 3.869], [5.804, 8.208, 3.869], [3.869, 4.104, 3.869], [3.866, 5.475, 5.774], [1.914, 1.378, 5.835], [3.866, 0.048, 5.757], [1.923, 6.84, 5.832], [-0.004, 5.449, 5.804], [5.819, 1.378, 5.834], [-0.003, 0.001, 5.791], [5.809, 6.841, 5.832], [3.863, 4.006, 7.626], [3.863, 9.632, 7.663], [-0.006, 9.612, 7.749], [-0.006, 4.095, 7.768], [5.781, 8.268, 7.741], [1.944, 8.27, 7.74], [1.92, 2.692, 7.827], [5.805, 2.69, 7.827], [3.864, 5.477, 9.41], [-0.006, 5.741, 9.49], [-0.007, 11.083, 9.605], [3.861, 10.894, 9.648], [5.67, 6.951, 9.698], [2.057, 6.952, 9.696], [5.715, 1.43, 9.911], [2.008, 1.432, 9.911], [3.861, 8.55, 11.18], [3.857, 4.17, 11.312], [7.731, 4.481, 11.396], [-0.005, 8.731, 11.786], [1.861, 10.512, 12.011], [5.865, 10.51, 12.01], [-0.008, 1.236, 12.198], [1.897, 2.928, 12.522], [5.826, 2.929, 12.521], [5.941, 6.931, 12.502], [1.784, 6.929, 12.5], [3.862, 4.984, 13.332], [-0.008, 4.948, 13.487], [3.864, 9.02, 13.668], [3.864, 0.841, 13.759], [-0.005, 9.056, 14.064], [-0.007, 0.755, 14.33], [3.864, 6.853, 14.579], [5.68, 10.394, 14.674], [2.048, 10.395, 14.675], [3.864, 3.05, 14.662], [-0.006, 3.085, 14.811], [-0.006, 6.801, 14.764], [5.756, 4.94, 15.418], [1.972, 4.94, 15.418], [5.768, 8.174, 16.028], [1.96, 8.175, 16.028], [5.759, 1.697, 16.082], [1.971, 1.697, 16.083], [-0.004, 10.371, 16.377], [3.865, 10.414, 16.388], [-0.004, 3.582, 17.193], [3.865, 3.562, 17.169], [-0.004, 6.292, 17.17], [3.865, 6.315, 17.14], [5.787, 4.934, 18.001], [1.944, 4.934, 18.001], [-0.005, 1.29, 17.963], [3.864, 1.278, 18.009], [-0.005, 8.561, 17.95], [3.864, 8.588, 17.974], [5.811, 10.398, 18.592], [1.919, 10.398, 18.592], [5.797, 2.687, 19.307], [1.933, 2.687, 19.307], [5.786, 7.18, 19.296], [1.944, 7.18, 19.296], [-0.004, 4.928, 19.564], [3.865, 4.934, 19.6], [-0.002, 9.038, 20.371], [3.867, 9.048, 20.397], [-0.003, 0.822, 20.379], [3.866, 0.819, 20.413], [5.794, 10.405, 21.221], [1.94, 10.407, 21.221], [-0.004, 6.759, 21.16], [3.865, 6.786, 21.226], [-0.005, 3.096, 21.172], [3.864, 3.088, 21.215], [5.795, 4.934, 21.745], [1.935, 4.934, 21.745], [5.848, 8.107, 22.566], [1.884, 8.109, 22.565], [5.816, 1.757, 22.582], [1.916, 1.759, 22.584]]}, "structure_relaxed_in_r2scan": {"lattice_angstrom": [[7.738, 0.0, 0.0], [0.0, 10.944, 0.0], [1.921, -4.819, 38.438]], "species": ["Cu", "Cu", "Cu", "Cu", "Cu", "Cu", "Si", "Cu", "Cu", "Si", "Si", "Si", "Zr", "Zr", "Al", "Cu", "Zr", "Zr", "Zr", "Zr", "P", "P", "Al", "P", "P", "P", "P", "P", "P", "Al", "Al", "Al", "Al", "Al", "Al", "Al", "Al", "P", "P", "P", "P", "Al", "P", "Al", "P", "Al", "P", "Al", "P", "Al", "P", "Al", "P", "Al", "P", "Al", "P", "Al", "P", "Al", "P", "Al", "P", "Al", "P", "Al", "P", "Al", "P", "Al", "P", "Al", "P", "Al", "P", "Al", "P", "Al", "P", "Al", "P", "Al", "P", "Al", "P", "Al", "P", "Al", "P", "Al", "P", "Al", "P", "Al", "P", "Al", "P", "P", "P", "P", "P", "Al", "Al", "Al", "Al", "Al", "Al", "Al", "Al", "P", "P", "P", "P", "Al", "P", "P", "P", "Zr", "Zr", "P", "Zr", "Zr", "Zr", "Zr", "Cu", "Cu", "Cu", "Cu", "Cu", "Cu", "Si", "Cu", "Cu", "Si", "Si", "Si", "Zr", "Zr", "Zr", "Zr", "Zr", "Zr", "Cu", "Cu", "Cu", "Cu", "Cu", "Cu", "Cu", "Cu", "Si", "Si", "Si", "Si", "Zr", "Zr", "Zr", "Zr", "Zr", "Zr", "Cu", "Cu", "Cu", "Cu", "Cu", "Cu", "Cu", "Cu", "Si", "Si", "Si", "Si", "Zr", "Zr", "Zr", "Zr", "Zr", "Zr"], "cartesian_positions_angstrom": [[5.813, 4.297, -15.738], [1.945, 4.304, -15.668], [5.811, 8.414, -14.903], [5.815, 11.059, -14.864], [1.946, 8.363, -14.814], [1.943, 11.112, -14.802], [1.944, 2.451, -14.091], [7.723, 9.729, -14.06], [3.904, 9.735, -14.06], [1.945, 6.146, -13.977], [5.813, 6.296, -13.861], [5.814, 2.223, -13.827], [3.979, 4.276, -13.717], [7.648, 4.277, -13.717], [1.944, 9.683, -12.702], [5.813, 9.606, -12.684], [0.311, 1.285, -12.343], [3.576, 1.286, -12.341], [0.136, 7.138, -12.176], [3.753, 7.14, -12.176], [3.958, 9.668, -11.529], [7.669, 9.667, -11.529], [5.813, 3.34, -11.456], [0.246, 4.13, -11.262], [3.641, 4.129, -11.263], [1.943, 1.405, -9.913], [5.812, 6.881, -9.87], [1.943, 6.934, -9.839], [5.812, 1.449, -9.791], [3.856, 10.968, -9.554], [0.03, 10.968, -9.555], [0.015, 5.528, -9.454], [3.87, 5.527, -9.454], [5.81, 8.166, -7.865], [1.941, 2.72, -7.866], [1.941, 8.219, -7.847], [5.81, 2.75, -7.757], [3.894, 9.561, -7.703], [7.727, 9.56, -7.703], [3.865, 4.086, -7.632], [0.016, 4.086, -7.632], [0.009, 0.006, -5.788], [5.807, 6.862, -5.843], [0.01, 5.501, -5.76], [5.807, 1.366, -5.821], [3.866, 0.006, -5.788], [1.938, 6.878, -5.847], [3.866, 5.5, -5.76], [1.938, 1.382, -5.86], [1.935, 2.736, -3.869], [0.0, 9.576, -3.869], [1.935, 8.208, -3.869], [0.0, 4.104, -3.869], [5.804, 2.736, -3.869], [3.869, 9.576, -3.869], [5.804, 8.208, -3.869], [3.869, 4.104, -3.869], [3.869, 5.472, -1.935], [1.935, 1.368, -1.935], [3.869, 10.944, -1.935], [1.935, 6.84, -1.935], [0.0, 5.472, -1.935], [5.804, 1.368, -1.935], [0.0, 10.944, -1.935], [5.804, 6.84, -1.935], [5.804, 8.208, 0.0], [3.869, 4.104, 0.0], [5.804, 2.736, 0.0], [3.869, 9.576, 0.0], [1.935, 8.208, 0.0], [0.0, 4.104, 0.0], [1.935, 2.736, 0.0], [0.0, 9.576, 0.0], [0.0, 0.0, 1.935], [5.804, 6.84, 1.935], [0.0, 5.472, 1.935], [5.804, 1.368, 1.935], [3.869, 0.0, 1.935], [1.935, 6.84, 1.935], [3.869, 5.472, 1.935], [1.935, 1.368, 1.935], [1.935, 2.736, 3.869], [0.0, 9.576, 3.869], [1.935, 8.208, 3.869], [0.0, 4.104, 3.869], [5.804, 2.736, 3.869], [3.869, 9.576, 3.869], [5.804, 8.208, 3.869], [3.869, 4.104, 3.869], [3.868, 5.471, 5.788], [1.912, 1.379, 5.824], [3.868, 0.05, 5.769], [1.928, 6.846, 5.831], [-0.002, 5.45, 5.816], [5.823, 1.379, 5.824], [-0.002, -0.004, 5.803], [5.807, 6.846, 5.831], [3.866, 3.998, 7.633], [3.866, 9.645, 7.676], [-0.004, 9.593, 7.755], [-0.003, 4.095, 7.766], [5.771, 8.259, 7.761], [1.961, 8.259, 7.761], [1.916, 2.682, 7.826], [5.817, 2.683, 7.826], [3.866, 5.47, 9.426], [-0.004, 5.752, 9.497], [-0.005, 10.973, 9.664], [3.863, 10.902, 9.672], [5.672, 6.945, 9.702], [2.06, 6.946, 9.702], [5.758, 1.394, 9.896], [1.968, 1.394, 9.896], [3.863, 8.52, 11.246], [3.864, 4.096, 11.267], [7.733, 4.479, 11.381], [-0.005, 8.78, 11.655], [1.882, 10.53, 12.054], [5.848, 10.53, 12.052], [-0.005, 1.234, 12.287], [1.895, 2.95, 12.478], [5.833, 2.949, 12.477], [5.972, 7.003, 12.514], [1.756, 7.002, 12.515], [3.865, 5.007, 13.264], [-0.005, 4.957, 13.474], [3.865, 9.053, 13.734], [3.865, 0.833, 13.777], [-0.004, 9.058, 13.99], [-0.005, 0.762, 14.388], [3.864, 6.861, 14.571], [5.719, 10.399, 14.709], [2.011, 10.399, 14.71], [3.864, 3.056, 14.646], [-0.005, 3.105, 14.816], [-0.005, 6.808, 14.755], [5.745, 4.952, 15.386], [1.984, 4.952, 15.386], [5.76, 8.178, 16.012], [1.969, 8.178, 16.012], [5.762, 1.715, 16.09], [1.967, 1.715, 16.09], [-0.005, 10.385, 16.419], [3.865, 10.424, 16.398], [-0.004, 3.602, 17.205], [3.865, 3.592, 17.175], [-0.005, 6.296, 17.17], [3.865, 6.302, 17.142], [5.788, 4.935, 17.994], [1.941, 4.935, 17.994], [-0.004, 1.303, 17.996], [3.865, 1.298, 18.01], [-0.004, 8.559, 17.953], [3.865, 8.583, 17.97], [5.807, 10.403, 18.603], [1.922, 10.403, 18.603], [5.796, 2.694, 19.325], [1.934, 2.694, 19.325], [5.79, 7.181, 19.288], [1.94, 7.181, 19.288], [-0.005, 4.937, 19.565], [3.865, 4.937, 19.598], [-0.004, 9.053, 20.377], [3.865, 9.057, 20.396], [-0.004, 0.817, 20.387], [3.865, 0.812, 20.403], [5.793, 10.412, 21.237], [1.938, 10.414, 21.237], [-0.004, 6.772, 21.173], [3.865, 6.792, 21.209], [-0.004, 3.093, 21.183], [3.865, 3.084, 21.22], [5.792, 4.942, 21.728], [1.938, 4.942, 21.728], [5.833, 8.114, 22.554], [1.897, 8.115, 22.554], [5.819, 1.76, 22.582], [1.911, 1.761, 22.583]]}}], "notes_on_the_results": {"notes": ["in cell 1 the two interfaces together are rich in the semiconductor's anions, as the search could choose among a face's endings and add atoms; a real contact with fewer to draw on could have another barrier", "the search could add or remove atoms at the chemical potentials given, as if from a reservoir, and the interface energy includes what that gained; had the two crystals been their only source, with pure elements left over, the same cells would give 1.71 J/m², or less if those elements reacted in turn"]}, "run_times": ["structure search with the learned potential PET-MAD (178 atoms): 631 s on 16 vCPUs (Intel Xeon).", "r²SCAN relaxation in our DFT code (178 atoms): 135 s on 16 vCPUs (AMD EPYC).", "r²SCAN single point in our DFT code (178 atoms): 835 s on 16 vCPUs (AMD EPYC)."]}